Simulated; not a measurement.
{"formula": "RhIrZnAl", "space_group": "F-43m", "property": "relaxed structure and formation energy", "method": {"name": "r²SCAN", "program": "our DFT code", "known_error": "On alloys and other crystals with few anions or none in our tests, it missed measured formation enthalpies by 0.05 eV per atom and volumes by 1.5% on average. Its competing phases and elements may have used any of our builds. Put on one zero, their energies agreed within 0.13 meV per atom in nine of ten, but about one magnetic run in fifty ended in another state."}, "notes": ["A learned potential took the relaxation's first steps, and DFT finished it. No distortion of lower symmetry was looked for, except any that an order of spins or orbitals brings, so the crystal may be unstable against one.", "The values with spin–orbit coupling rest on a further run, with no atom moved. All the others leave it out. In our tests on six compounds, our DFT code and VASP differed by 0.01 eV per atom on average in the coupling's effect on the formation energy.", "The hull is built from a list of measured and predicted phases of these elements, in the same method. Most of those were relaxed by a learned potential and then loosely by DFT, which in a few left the potential's cell as it was.", "In our tests the cohesive energies of 22 transition metals missed by 0.4 eV per atom on average, and a compound carries its elements' errors in proportion.", "The states at the Fermi level are averaged over about 0.1 eV.", "The formation energy is relative to fcc Rh, fcc Ir, hcp Zn and fcc Al.", "Our list of phases has no other structure of this formula, so none was compared."], "values": {"formation_energy_eV_per_atom": -0.771, "energy_above_hull_meV_per_atom": 4, "cohesive_energy_eV_per_atom": 5.18, "band_gap_eV": 0.0, "states_at_fermi_level_per_eV_per_atom": 0.24, "unenhanced_sommerfeld_coefficient_mJ_per_K2_per_mol_of_atoms": 0.56, "density_g_per_cm3": 12.07, "volume_Å3_per_atom": 13.33, "magnetic_order": "none", "formation_energy_with_spin_orbit_eV_per_atom": -0.756, "band_gap_with_spin_orbit_eV": 0.0, "states_at_fermi_level_with_spin_orbit_per_eV_per_atom": 0.24, "dimensions_of_bonding": 3, "is_polar": false, "nearest_neighbours_Å": {"Ir–Zn": 2.59, "Rh–Al": 2.59, "Rh–Zn": 2.59}, "neighbours": {"Rh": "4 Zn at 2.59 Å, 4 Al at 2.59 Å and 6 Ir at 2.99 Å", "Ir": "4 Zn at 2.59 Å, 4 Al at 2.59 Å and 6 Rh at 2.99 Å", "Zn": "4 Ir at 2.59 Å, 4 Rh at 2.59 Å and 6 Al at 2.99 Å", "Al": "4 Rh at 2.59 Å, 4 Ir at 2.59 Å and 6 Zn at 2.99 Å"}, "lowest_mixture_of_other_formulas": [{"formula": "Ir3ZnAl2", "space_group": "P4/mmm", "share_of_atoms": 0.5, "formation_energy_eV_per_atom": -0.823, "structure_is_from": "Alexandria"}, {"formula": "Rh3Zn2Al", "space_group": "Cmmm", "share_of_atoms": 0.5, "formation_energy_eV_per_atom": -0.726, "structure_is_from": "Alexandria"}], "energy_above_that_mixture_meV_per_atom": 4}, "structure": {"cell": {"a": 5.975}, "sites": [["Rh", "4a", 0, 0, 0], ["Ir", "4b", 0.5, 0.5, 0.5], ["Zn", "4c", 0.25, 0.25, 0.25], ["Al", "4d", 0.75, 0.75, 0.75]], "relaxed_in": "r²SCAN", "before_relaxation": {"source": "a calculated one from the Alexandria database", "space_group": "F-43m", "cell": {"a": 6.036}, "sites": [["Rh", "4a", 0, 0, 0], ["Ir", "4b", 0.5, 0.5, 0.5], ["Zn", "4c", 0.25, 0.25, 0.25], ["Al", "4d", 0.75, 0.75, 0.75]]}}, "notes_on_the_results": {"notes": ["No lower state came from starting with parallel spins."]}, "run_times": {"relaxation_and_ground_state": ["The learned potential PET-MAD, first guess at the structure, which DFT may not use (4 atoms): 10 s on 4 vCPUs (AMD EPYC).", "Our DFT code, r²SCAN single point, 4 runs (4 atoms): from 3 s (9×9×9 k-mesh, light settings) to 7 s (6×6×6 k-mesh, spin-polarised) on 4 vCPUs, summing to 22 s.", "Our DFT code, r²SCAN relaxation, 2 runs (4 atoms, 4 steps): 10 s (16×16×16 k-mesh) and 12 s (9×9×9 k-mesh) on 4 vCPUs.", "Our DFT code, r²SCAN single point with band energies (4 atoms, 9×9×9 k-mesh, bands at 145 k-points): 9 s on 4 vCPUs (Intel Xeon).", "Our DFT code, r²SCAN single point with density of states (4 atoms, 14×14×14 k-mesh): 15 s on 4 vCPUs (Intel Xeon).", "Our DFT code, r²SCAN+SOC single point with density of states (4 atoms, 14×14×14 k-mesh): 17 s on 16 vCPUs (Intel Xeon).", "Together these used 9.7 vCPU-minutes."]}}